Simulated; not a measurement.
{"formula": "Mg2Ag3Sn", "space_group": "P2/m", "property": "electric field gradients and quadrupole couplings", "method": {"name": "r²SCAN", "program": "dft", "known_error": "In our tests on 74 crystals, 83 quadrupole couplings of various elements lay typically 10% from the measured ones, and within 25% four times in five, though small ones can be far off."}, "notes": ["The gradients are for atoms at rest. Vzz is the tensor's principal value of largest size. A coupling is the size of eQVzz/h, for the isotope's tabulated quadrupole moment Q (Stone, IAEA, INDC(NDS)-0833, 2021). A site's number counts its element's sites in the structure's order.", "Spin–orbit coupling is left out, which can move the gradients at and beside Sn. In our tests it moved some heavy elements' by next to nothing, and Bi's in Bi₂Se₃ by over half."], "caution": "Some of these results are doubtful; see the notes after them.", "values": {"sites": {"Mg1": {"Vzz_1e21_V_per_m2": 0.1, "asymmetry": 0.27, "Vzz_axis": "at 53° to its shortest bond (to Ag)", "isotope": "25Mg", "quadrupole_coupling_size_MHz": 0.502, "highest_NQR_line_MHz": 0.149}, "Mg2": {"Vzz_1e21_V_per_m2": -0.79, "asymmetry": 0.38, "Vzz_axis": "along b (towards a neighbouring Mg)", "isotope": "25Mg", "quadrupole_coupling_size_MHz": 3.79, "highest_NQR_line_MHz": 1.11}, "Mg3": {"Vzz_1e21_V_per_m2": 0.83, "asymmetry": 0.07, "Vzz_axis": "along b", "isotope": "25Mg", "quadrupole_coupling_size_MHz": 4.01, "highest_NQR_line_MHz": 1.2}, "Ag1": {"Vzz_1e21_V_per_m2": -3.17, "asymmetry": 0.78}, "Ag2": {"Vzz_1e21_V_per_m2": -2.48, "asymmetry": 0.46}, "Sn": {"Vzz_1e21_V_per_m2": 5.79, "asymmetry": 0.93}}}, "structure": {"cell": {"a": 4.858, "b": 6.469, "c": 7.65, "beta": 108.05}, "sites": [["Mg", "1a", 0, 0, 0], ["Mg", "1b", 0, 0.5, 0], ["Mg", "2m", 0.3716, 0, 0.6673], ["Ag", "2j", 0.5, 0.2317, 0], ["Ag", "4o", 0.1208, 0.2329, 0.3312], ["Sn", "2n", 0.3792, 0.5, 0.6808]], "relaxed_in": "r²SCAN", "starting_structure": "a calculated one from the Alexandria database"}, "ground_state": {"method": "r²SCAN", "program": "dft", "energy_above_hull_meV_per_atom": 53, "magnetic_order": "none"}, "notes_on_the_results": {"notes": ["At Mg1, a coarser mesh of k-points changes the gradient by 10%.", "At Ag1, Ag2 and Sn, a coarser mesh of k-points may change the gradient by up to a quarter, or by 0.04 × 10²¹ V/m² where it is small.", "Where the asymmetry is near 1, Vzz's sign and axis say little."]}, "run_times": {"this_property": ["r²SCAN single point with electric field gradients, 2 runs (12 atoms): 14 s (400 k-points) and 26 s (770 k-points) on 16 vCPUs (AMD EPYC)."]}}